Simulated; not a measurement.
{"formula": "BiAmO3", "space_group": "C2/m", "property": "Bader charges", "method": {"name": "r²SCAN, with Bader's analysis of the density", "program": "our DFT code", "known_error": "In our tests on over 100 crystals, our DFT code's and VASP's mean charges of an element differed by 0.01 e in the median, and by about 0.3 e at most, in perchlorates, where our DFT code's match a calculation with all the electrons."}, "notes": ["A Bader charge is not an oxidation state: in a salt it's usually smaller, and in an alloy it also counts how the atoms share the space.", "Our own script averages the atoms' charges, and gives any maximum of the density on a bond between two like atoms of a non-metal or metalloid to those atoms.", "The values leave out spin–orbit coupling.", "The remaining notes are on the crystal's structure and ground state.", "Nearly all the compounds of Am from which the hull is built are copies of like elements' compounds, so a missing competing phase is likelier than usual.", "A partly filled 5f shell has several states in r²SCAN, and a calculation can end in one that is up to 0.1 eV per atom above the lowest, with another gap and another ranking of the magnetic orders. In our tests against measurement, r²SCAN bound trivalent americium too weakly, by about 0.8 eV for each Am atom, and tetravalent by 0.4. So it can make americium divalent where it really isn't.", "The ground state's moments on americium are the spins alone, without the orbital moments that spin–orbit coupling brings. In trivalent americium, the usual kind, the orbital moment cancels the spin, so americium may really have no moment.", "r²SCAN puts the filled 5f levels of americium too high and the empty ones too low, so the real gap may be much wider than r²SCAN's, as it was by 1.5 to 2 eV in our tests of three dioxides.", "The ground state's two gaps alone don't show whether spin–orbit coupling has inverted the bands.", "With spin–orbit coupling a gap in r²SCAN is usually too narrow, unless the bands are inverted, so it needn't be nearer the real one than the gap without.", "r²SCAN can choose the wrong magnetic order, or give one to a crystal that really has none."], "caution": "The crystal's structure or ground state is in some doubt; see the notes after the results.", "structure": {"cell": {"a": 12.985, "b": 3.917, "c": 6.919, "beta": 105.45}, "sites": [["Bi", "4i", 0.1108, 0, 0.3644], ["Am", "4i", 0.3729, 0, 0.0866], ["O", "4i", 0.0604, 0, 0.7115], ["O", "4i", 0.1971, 0, 0.1114], ["O", "4i", 0.4305, 0, 0.7843]], "relaxed_in": "r²SCAN", "starting_structure": "a guess, made by putting other elements into another crystal's structure, with its cell estimated from like compounds, by learned potentials and a fit to DFT's volumes"}, "values": {"mean_charges_e": {"Bi": 1.8, "Am": 2.09, "O": -1.3}, "mean_basin_volumes_Å3": {"Bi": 23.3, "Am": 18.2, "O": 14.4}}, "ground_state": {"method": "r²SCAN", "program": "our DFT code", "energy_above_hull_meV_per_atom": 50, "magnetic_order": "antiferromagnetic"}, "notes_on_the_results": {"notes": ["The remaining notes are on the crystal's structure and ground state.", "The crystal's relaxation moved far from the starting structure."]}, "run_times": {"this_property": ["Our DFT code, r²SCAN single point with Bader charges (20 atoms, 120 k-points, spin-polarised): 45 s on 16 vCPUs (Intel Xeon)."]}}